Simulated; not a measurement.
{"what": "Modifying a surface, as before an etch: added HF, on Si(110), with one H on each top Si atom", "coverage": "1 HF molecule in the cell, which is 0.8 per nm², or 1/6 for each (1×1) cell of the unreconstructed face", "series": "The coverage changes, through 1, 2, 3, 4 and 6 in the cell.", "method": "Plane-wave PAW DFT in our DFT code, with a smooth cutoff centred on 570 eV, a Γ-centred 3×3 mesh, a dipole correction, and Gaussian smearing of 0.02 eV, extrapolated to zero. Slabs and gases were relaxed in r²SCAN+rVV10. RPBE, rev-vdW-DF2 and HSE06 are single points on the r²SCAN+rVV10 structures and lattice, and of those only rev-vdW-DF2 has dispersion. The cell keeps the untreated lattice, so a modified layer can be strained. Energies have no zero-point, thermal or spin–orbit terms, and none is a barrier. Each slab's energy had a search for lower electronic states, spin-polarised ones included (a lighter one in HSE06). Each gas is the lowest of a few shapes, in each functional's own lowest spin, which needn't be the measured ground state.", "starting_surface": "H₂₄Si₆₀, over 125.4 Å². The slab was cut from the bulk crystal, with 5 atomic layers and an H-capped back. The lowest layer and its H are held.", "search": "Basin hopping with short anneals, on the learned potentials PET-MAD-XS and PET-MAD-S (1.6), which have no spin, tried 4,017 structures, with the added atoms on the surface, in its bonds and beneath it. The lowest structures on like materials and with other added elements were also tried here, first on a learned potential. The surface's own atoms could move, but none was added or lost. A structure didn't count if a molecule had come off (but for a hydride that hydrogen bonds hold), if two like added atoms had bonded, if one lay among the held atoms, or if it stood over 6 Å above the starting top. DFT calculated 10 of them and relaxed 5, with PET-MAD-S choosing the optimiser's steps. The lowest in this cell needn't be the real surface's form, nor one that it can reach.", "known_errors": "This kind's check against measurements passed for structures, and missed for energies and levels. In r²SCAN+rVV10, 25 bond lengths of adatoms on metals, Si and Ge were off by a mean 1.3% (0.03 Å), and the commonest site was right in all 30 layers, though for I on Ni(100) the lowest structure was a rebuilt one, and not the measured overlayer. It overbound H, O, Cl and I on metals by a mean 12% of the bond to the free atom (0.41 eV in 14 cases, against a mark of 8%), and by 28% in the four with a halogen. On those 14, rev-vdW-DF2 erred by 12% and RPBE by 5%. They take the lowest calculated coverage, which can be below the measured one. In r²SCAN+rVV10, eight changes of a work function, ionisation energy or electron affinity were off by a mean 38% (0.51 eV, against a mark of 25%), and 11 of 12 measured signs were right. The largest error was 87% (2.6 eV), for O on diamond, where the search found a rebuilt layer that the real surface needn't have. No binding energy was checked on a semiconductor. Against nine measured enthalpies of reactions among main-group gases, the bare electronic energies were off by a mean 2% (0.16 eV) in r²SCAN+rVV10, 8% in RPBE, 5% in rev-vdW-DF2 and 2% in HSE06. Against four of tungsten's fluorides, which also lack spin–orbit coupling, r²SCAN+rVV10 overbound by a mean 7% (0.9 eV). Removal energies haven't been checked against measurements, and aren't etch rates. They can jump by several eV between coverages, with how well the hole heals. Of about 1,600 whose remaining atoms another calculation also reached, a fifth were over 10% lower with the rest in its lowest known form. RPBE's removal energies can be far below the others'. In one test each on Si, TiN and HfO₂, relaxing the slabs in RPBE at its own volume raised them by 1, 5 and 19% (up to 0.65 eV), which closed under a fifth of that difference. A second search, twice as hard and from another seed, ended over 0.05 eV a cell above or below the first in 3 of 78 plain overlayers, and in 33 of 76 rebuilt layers. Those 33 differed by a median 3% of the mean reaction energy (0.04 eV), and four by over 10%. On the same structures and one k-point, VASP differed from our DFT code by a mean 0.7% in both 173 reaction energies (0.01 eV) and 100 removal energies (0.03 eV). Lower structures can still have been missed. A rebuilt layer's shift of levels depends on the structure that its search ended in, which all the methods share. In 76 such layers a second search moved it by a mean 22% (0.24 eV) in r²SCAN+rVV10, and by up to 2 eV, with a change of sign. It moved 78 plain overlayers' shifts by a mean 4%, and seven of those by 0.05 to 0.5 eV.", "lowest_structure_in_r²SCAN+rVV10": "Back bonds broken in the cell: 1. Added atoms that lie beneath a neighbour: 0. Atoms other than H, N, O, S and halogens that lie over 1.2 Å from the starting places that they best match: 1 Si (up to 1.4 Å). Still whole: 0 of the 1 HF.", "reaction_energies_eV (negative is downhill)": [{"reaction": "HF(g) → HF(surface, split or whole)", "mean_from_the_starting_surface": {"r²SCAN+rVV10": -0.72, "RPBE": -0.4, "rev-vdW-DF2": -0.66, "HSE06": -0.52}, "methods_on_its_sign": "they agree"}], "taking_off_an_atom": {"about": "The energy to take one atom of the surface into the gas, alone or with ligands from within 5 Å. PET-MAD-S ranked up to 12 unlike atoms that have enough within that reach, mostly with only their own and the nearest others, and DFT relaxed what the easiest of those left behind. That had no further search, so each value is an upper bound on its reaction's energy in this cell. A lone atom was taken from a modified site. Bonds and moves are net changes, since a like atom can drop into the hole. Only these products were tried.", "from_this_surface": [{"leaves_as": "SiHF(g)", "its_unpaired_electrons_in_r²SCAN+rVV10": 0, "energy_eV": {"r²SCAN+rVV10": 4.54, "RPBE": 3.55, "rev-vdW-DF2": 3.99, "HSE06": 4.28}, "methods_on_the_sign": "they agree", "bonds_cut": {"Si–Si": 2}, "its_ligands": "It had 2 of its 2 ligands already.", "atoms_tried": 4, "largest_move_of_the_rest_Å": 0.88, "with_the_rest_in_its_lowest_known_form": {"about": "Another calculation reached a lower structure of the remaining atoms, by taking SiH₂ off the surface with added H (2 in the cell). Getting there from this one may take several hops, which weren't calculated.", "energy_eV": {"r²SCAN+rVV10": 3.33, "RPBE": 2.48, "rev-vdW-DF2": 2.93, "HSE06": 3.0}}}], "from_the_starting_surface": [{"leaves_as": "SiH(g)", "its_unpaired_electrons_in_r²SCAN+rVV10": 1, "energy_eV": {"r²SCAN+rVV10": 6.34, "RPBE": 5.36, "rev-vdW-DF2": 5.85, "HSE06": 6.21}, "methods_on_the_sign": "they agree", "bonds_cut": {"Si–Si": 3}, "net_bonds_gained_by_the_rest": {"Si–Si": 2}, "its_ligands": "It had 1 of its 1 ligand already.", "atoms_tried": 2, "largest_move_of_the_rest_Å": 1.29, "doubts": ["Some of these results are doubtful; see the notes after them."], "notes_on_the_results": {"doubts": ["It has little or no gap in r²SCAN+rVV10, and the mesh was chosen for a slab with one."]}}]}, "the_modified_layer": {"about": "All in r²SCAN+rVV10, as means over each group. For the surface's own atoms, two numbers are the values before and after the modification. Bonds are judged by distance. A back bond joins two of the starting surface's atoms, other than H and terminal groups, and counts as broken once it's 25% longer or another atom has gone into it. ICOHP (more negative for a stronger covalent bond, and not a bond energy) and the bond order ICOBI come from our DFT code's own, still provisional projection, and compare only between bonds of the same elements. Bader's charges are left out where their basins are in doubt. Löwdin's depend on the projection, and show only trends.", "added_atoms": [{"atoms": "1 F, bonded to 1 Si", "height_over_those_Å": 1.43, "Bader_charge_e": -0.88, "Löwdin_charge_e": -0.49, "F–Si": {"length_Å": 1.614, "ICOHP_eV": -7.98, "ICOBI": 0.64}}, {"atoms": "1 H, bonded to 1 Si", "height_over_those_Å": 1.19, "Bader_charge_e": -0.68, "Löwdin_charge_e": -0.1, "H–Si": {"length_Å": 1.5, "ICOHP_eV": -5.95, "ICOBI": 0.87}}], "lowest_and_highest_added_atom_over_the_starting_top_Å": [-2.02, 1.35], "mean_distance_to_the_nearest_like_added_atom_Å": {"F": 10.87, "H": 10.87}, "the_surface's_atoms": [{"atoms": "1 Si, bonded to 1 F of the added atoms", "rise_Å": 1.13, "Bader_charge_e": [0.67, 1.53], "change_of_Löwdin_charge_e": 0.66, "back_bonds_an_atom": {"before": 3.0, "kept": 2.0, "broken": 1.0}, "kept_back_bonds": {"to": "Si", "length_Å": [2.344, 2.369], "ICOHP_eV": [-5.58, -5.59], "ICOBI": [0.953, 0.913]}}, {"atoms": "1 Si, bonded to 1 H of the added atoms", "rise_Å": -0.09, "Bader_charge_e": [-0.01, 0.56], "change_of_Löwdin_charge_e": 0.14, "back_bonds_an_atom": {"before": 4.0, "kept": 3.0, "broken": 1.0}, "kept_back_bonds": {"to": "Si", "length_Å": [2.353, 2.343], "ICOHP_eV": [-5.53, -5.61], "ICOBI": [0.926, 0.938]}}], "broken_back_bonds_in_the_cell": 1}, "levels_eV": {"about": "The edges are the highest filled and lowest empty levels on the mesh, from the vacuum over the top face. The whole slab's are often states of its untreated back, so the upper half's take only levels with a third or more of their weight above about the starting slab's middle, and can jump by 1 eV or more as a level crosses that share. They are a thin slab's, which may be surface states, and aren't the bulk's ionisation energy or electron affinity.", "edges": {"r²SCAN+rVV10": {"before": {"whole_slab": [-4.82, -3.59], "upper_half": [-4.82, -3.59]}, "after": {"whole_slab": [-5.14, -3.88], "upper_half": [-5.14, -3.88]}}, "HSE06": {"before": {"whole_slab": [-5.05, -3.4], "upper_half": [-5.05, -3.4]}, "after": {"whole_slab": [-5.39, -3.71], "upper_half": [-5.39, -3.71]}}}, "rise_of_the_vacuum_level_over_the_held_atoms'_potential": {"r²SCAN+rVV10": 0.31, "RPBE": 0.29, "rev-vdW-DF2": 0.3, "HSE06": 0.32}}, "other_structures": {"others_that_r²SCAN+rVV10_relaxed_to_within_0.01_to_0.2_eV_a_cell": 4}, "structure": {"about": "Relaxed in r²SCAN+rVV10, in Cartesian Å, and without its 48 deepest atoms.", "cell": [[11.531, 0.0, 0.0], [0.0, 10.872, 0.0], [0.0, 0.0, 30.0]], "added": ["F 1.92 5.61 13.44", "H 1.92 3.58 10.07"], "others": ["H 1.92 3.42 12.32", "H 5.80 8.68 12.10", "H 9.58 8.68 12.10", "H 5.75 3.20 12.10", "H 9.63 3.20 12.10", "H 7.69 6.27 12.09", "H 7.69 0.88 12.09", "H 1.92 8.63 12.09", "H 3.84 0.88 12.09", "H 0.01 0.88 12.09", "Si 1.92 4.87 12.01", "H 10.98 6.63 11.99", "H 4.40 6.63 11.99", "Si 3.94 5.60 11.01", "Si 11.43 5.60 11.01", "Si 5.74 4.08 10.89", "Si 9.64 4.08 10.89", "Si 3.84 10.86 10.88", "Si 0.00 10.86 10.88", "Si 1.92 9.52 10.88", "Si 7.69 5.40 10.88", "Si 5.78 9.53 10.88", "Si 9.60 9.53 10.88", "Si 7.69 0.01 10.87", "Si 7.69 6.79 8.98", "Si 0.01 6.79 8.98", "Si 3.83 6.79 8.98", "Si 5.76 8.15 8.97", "Si 9.61 8.15 8.97", "Si 5.75 2.73 8.97", "Si 9.62 2.73 8.97", "Si 7.69 1.38 8.97", "Si 1.92 8.16 8.97", "Si 3.85 1.34 8.96", "Si 11.52 1.34 8.96", "Si 1.92 2.67 8.88"]}, "run_times": ["r²SCAN+rVV10 relaxation of the starting surface in our DFT code, with other functionals' single points (84 atoms): 344 s on 16 vCPUs (AMD EPYC).", "r²SCAN+rVV10 relaxations of a gas in our DFT code, with other functionals' single points, 3 runs (2 to 3 atoms): 538 to 1,851 s each on 8 vCPUs (AMD EPYC).", "relaxations with the treatment undone, on the learned potential PET-MAD-S (1.6): 30 s on 16 vCPUs (AMD EPYC).", "r²SCAN+rVV10 relaxations of the surfaces that products leave behind, in our DFT code, with other functionals' single points, 2 runs (82 to 83 atoms): 886 to 1,167 s each on 16 vCPUs (AMD EPYC, Intel Xeon).", "HSE06 single points in our DFT code, from r²SCAN+rVV10's states, 2 runs (84 to 86 atoms): 1,144 to 1,278 s each on 32 vCPUs (AMD EPYC 9755, Intel Xeon).", "a look for atoms to remove, on the learned potential PET-MAD-S (1.6), 2 runs: 26 to 28 s each on 16 vCPUs (Intel Xeon).", "basin hopping on the learned potentials PET-MAD-XS and PET-MAD-S (1.6), 2 runs (86 atoms): 540 to 784 s each on 16 vCPUs (Intel Xeon).", "r²SCAN+rVV10 relaxations of a coverage's candidates in our DFT code, with other functionals' single points (86 atoms): 1,129 s on 16 vCPUs (Intel Xeon 6975P-C).", "relaxations with a learned potential, and not DFT, 2 runs (86 atoms): 1 s each on one shared H100."]}